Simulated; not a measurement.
{"defect": "interstitial O", "place": "4.9 Å into the amorphous Al₂O₃ from interface 1, amorphous ZrO₂ under amorphous Al₂O₃", "stack": "amorphous ZrO₂ on amorphous Al₂O₃", "series": ["interstitial O in a stack of amorphous ZrO₂ on amorphous Al₂O₃, by its depth at interface 1, amorphous ZrO₂ under amorphous Al₂O₃"], "model": "The clean cell has 250 atoms and is 11.0 × 11.0 Å in the plane. It repeats 12 Å of amorphous ZrO₂ and 11 Å of amorphous Al₂O₃, with no vacuum. The periodic stack has 12 Å of amorphous ZrO₂ and 11 Å of amorphous Al₂O₃, with two abrupt interfaces and no hydrogen. Both glasses were melted and quenched together, with walls to keep their cations from mixing, on the learned potential NEP89, and then annealed on the learned potential PET-MAD, while a restraint kept the layers from polarising along the normal. This one was chosen from 8 that r²SCAN relaxed, by their energies, gaps, built-in fields and odd coordinations. It was made with Hf, of which Zr then replaced all. r²SCAN aged it by keeping whichever of 294 local disturbances lowered it, and relaxed its atoms and its period at a fixed area. The glass rearranged a little on that replacement, with atoms moving by up to 1.3 Å. It is one model of many possible local structures.", "method": "Plane-wave PAW DFT in our DFT code, with waves that fade out about a cutoff of 510 eV and end at 561, the one k-point (¼, ¼, ¼) and 0.01 eV of Gaussian smearing. The meta-GGA r²SCAN and the screened hybrid HSE06 each relaxed all the atoms, at a fixed lattice. The learned potential PET-MAD, which knows no charge, relaxed 76 starts near this site and proposed 32 forms. Rough neutral single points, and then the relaxed states' orbitals, suggested which charges could be stable with the Fermi level between about -0.1 and 5.6 eV on HSE06's scale below. No charge past ±4 was tried, nor past ±2 in a cell that differs from the clean one only by an O atom or an added H. r²SCAN relaxed the likeliest forms, and some that were built by rule, with the charge +2, +1, 0, −1 or −2. In each charge that it held, it also relaxed any new form among the lowest two that another learned potential found from those forms and 32 or more distortions. That search had two rounds, whose starts and forms are counted together, repeats included. The second had more and other distortions, and handed up to twice as many forms to r²SCAN. HSE06 relaxed the lowest of them and further starts, with the charge +2, +1, 0, −1 or −2. Each charge's lowest state was then solved again, in every functional, with a free spin and a search for lower electronic states. A charge counts only if it stays at the defect. Its periodic images are removed by this study's own solution of Komsa and Pasquarello's model, with a Gaussian charge and a fitted dipole between layers of calculated permittivity, lined up at the far atoms. As a check, HSE06 relaxed each state again in a cell of twice the area, without that search. A layer's band edges are calculated apart, in the same functional on a k-mesh, and lined up by the potential at its inner atoms. They are the bulk material's, and lack a thin layer's confinement, though a monolayer's are those of the lone sheet. A crystal's have r²SCAN's shift from spin–orbit coupling, which nothing else has, and a glass's lie in the tails of its bands. No energy has vibrations or temperature.", "known_errors": "Against 10 measured levels of dangling bonds at Si and SiC under SiO₂, HSE06 was 0.58 eV off on average (28% of the gap). That failed our check, as it did no better between like cases than predicting no change. On Si its +1/0 levels were on average 0.31 eV too low (28%), and its 0/−1 levels 0.13 eV too high (12%). On SiC those of a C adatom over a second-layer C, which may not be the measured centre, were 2.01 eV too high (62%). Against 46 measured levels of main-group defects in bulk crystals, placed in the middle of such stacks' channels, HSE06 gave a value for 43, and was 0.13 eV off on average (7% of the gap). That missed our marks, but beat predicting no change between like cases. Against 24 measured levels of transition metals placed likewise, HSE06 was 0.18 eV off on average (13% of the gap). That passed our check. Against 9 measured levels in insulators, which are less surely assigned, HSE06 gave a value for 7, and was 0.54 eV off on average (8% of the insulator's calculated gap), mostly too low. That missed our marks, but beat predicting no change between like cases. Against 36 measured valence offsets at insulators, HSE06 was 0.73 eV off on average (36% of their size), mostly too low. That missed our marks, but beat predicting no change between like cases. HSE06's isotropic hyperfine couplings were a median of 22% from 9 measured ones. That missed our marks, but beat predicting no change between like cases. A 4×4 k-mesh moved r²SCAN's formation energies of seven defects by up to 0.03 eV (about 1%) in a stack on Si that is 12 Å wide, and a Si vacancy's by 0.18 eV (about 5%) in one of 11 Å. The search for forms had one round unless the method says two, and it can miss a lower one, above all in a glass. After one round, a harder search put some charge over 0.1 eV lower in r²SCAN in 18 of 70 random defects, by 0.55 eV on average (19% of those formation energies) and up to 1.3. After two, a third round did so in 8 of 50 others, by 0.47 eV on average (23% of those formation energies) and up to 1.0. A state with fewer than two unpaired electrons had our DFT code's light search for lower electronic states, and its standard one lowered none of 180 such states. In 139 defects, VASP's r²SCAN levels on the same structures differed by 0.02 eV on average (0.8% of the first layer's HSE06 gap).", "notes": ["In HSE06's charge −1 and −2 the stack has rebonded well beyond the defect, and an atom over 5 Å away has moved by over 1 Å. Its energy and levels include that rearrangement.", "In a cell of twice the area, charge −1 relaxed to other bonds, which is part of its change there.", "In HSE06's charge +2 the atoms that have moved or rebonded reach nearly or right across the cell, so that form may need its own periodic images. ", "A level within about 1 eV of an edge of amorphous Al₂O₃ may be that of a carrier which the glass traps by itself, beside the defect.", "In HSE06 the valence band of amorphous Al₂O₃ reaches into the gap of amorphous ZrO₂, to 0.12 eV, so a level or a Fermi level under that lies in that band."], "conventions": "Edges, levels and orbitals count from each functional's own valence edge of amorphous ZrO₂, where that layer comes nearest to the defect. A formation energy has the Fermi level there, and exchanges atoms with O₂ molecules. Atoms keep their numbers in the clean stack. The near atoms' places count from the defect's centre, with z across the layers. Each is at its periodic image nearest that, so a bond may cross the cell's edge. An IAO charge is an atom's charge in our DFT code's intrinsic atomic orbitals. A distortion includes any shift of whole layers against each other, which so small a cell can exaggerate.", "band_edges_eV": {"HSE06": {"amorphous ZrO₂": {"valence": 0.0, "conduction": 5.06}, "amorphous Al₂O₃": {"valence": 0.12, "conduction": 5.55}}, "HISS": {"amorphous ZrO₂": {"valence": 0.0, "conduction": 5.85}, "amorphous Al₂O₃": {"valence": 0.04, "conduction": 6.55}}, "TASK": {"amorphous ZrO₂": {"valence": 0.0, "conduction": 4.67}, "amorphous Al₂O₃": {"valence": 0.2, "conduction": 6.32}}, "r²SCAN": {"amorphous ZrO₂": {"valence": 0.0, "conduction": 3.99}, "amorphous Al₂O₃": {"valence": 0.22, "conduction": 4.59}}}, "lowest held charges as the Fermi level rises through the gap of amorphous ZrO₂": {"HSE06": ["+2", "+1", "0", "−2"], "HISS": ["+2", "+1", "0", "−2"], "TASK": ["0", "−2"], "r²SCAN": ["+1", "0", "−2"]}, "charge_transition_levels": [{"charges": "+2/+1", "eV": {"HSE06": 0.21, "HISS": 0.65, "TASK": -0.9}, "against amorphous ZrO₂": {"in the gap": ["HSE06", "HISS"], "under the valence edge": ["TASK"]}, "in_HSE06": {"both_charges_can_be_the_lowest": true, "mass_weighted_distortion_angstrom_root_u": 8.7, "note": "The two charges differ in their bonds, so the distortion and any relaxation energy include that rebonding, which may have a barrier.", "from the edges of amorphous ZrO₂, eV": {"over_valence": 0.21, "under_conduction": 4.85}, "from the edges of amorphous Al₂O₃, eV": {"over_valence": 0.09, "under_conduction": 5.35}}}, {"charges": "+1/0", "eV": {"HSE06": 1.05, "HISS": 1.67, "TASK": -0.42, "r²SCAN": 0.14}, "against amorphous ZrO₂": {"in the gap": ["HSE06", "HISS", "r²SCAN"], "under the valence edge": ["TASK"]}, "in_HSE06": {"both_charges_can_be_the_lowest": true, "mass_weighted_distortion_angstrom_root_u": 9.0, "note": "The two charges differ in their bonds, so the distortion and any relaxation energy include that rebonding, which may have a barrier.", "from the edges of amorphous ZrO₂, eV": {"over_valence": 1.05, "under_conduction": 4.01}, "from the edges of amorphous Al₂O₃, eV": {"over_valence": 0.94, "under_conduction": 4.5}, "at the fixed atoms of charge +1": {"vertical_level_eV": 3.17, "relaxation_energy_eV": 2.12}, "eV in a cell of twice the area": 1.06}}, {"charges": "0/−1", "eV": {"HSE06": 2.25, "HISS": 2.87, "TASK": 1.27, "r²SCAN": 1.25}, "against amorphous ZrO₂": {"in the gap": ["HSE06", "HISS", "TASK", "r²SCAN"]}, "in_HSE06": {"both_charges_can_be_the_lowest": false, "mass_weighted_distortion_angstrom_root_u": 22.0, "note": "The two charges differ in their bonds, so the distortion and any relaxation energy include that rebonding, which may have a barrier.", "from the edges of amorphous ZrO₂, eV": {"over_valence": 2.25, "under_conduction": 2.81}, "from the edges of amorphous Al₂O₃, eV": {"over_valence": 2.14, "under_conduction": 3.3}, "eV in a cell of twice the area": 2.17}}, {"charges": "0/−2", "eV": {"HSE06": 1.97, "HISS": 2.49, "TASK": 1.18, "r²SCAN": 1.18}, "against amorphous ZrO₂": {"in the gap": ["HSE06", "HISS", "TASK", "r²SCAN"]}, "in_HSE06": {"both_charges_can_be_the_lowest": true, "mass_weighted_distortion_angstrom_root_u": 22.2, "note": "The two charges differ in their bonds, so the distortion and any relaxation energy include that rebonding, which may have a barrier.", "from the edges of amorphous ZrO₂, eV": {"over_valence": 1.97, "under_conduction": 3.1}, "from the edges of amorphous Al₂O₃, eV": {"over_valence": 1.85, "under_conduction": 3.59}, "eV in a cell of twice the area": 1.99}}, {"charges": "−1/−2", "eV": {"HSE06": 1.68, "HISS": 2.1, "TASK": 1.08, "r²SCAN": 1.11}, "against amorphous ZrO₂": {"in the gap": ["HSE06", "HISS", "TASK", "r²SCAN"]}, "in_HSE06": {"both_charges_can_be_the_lowest": false, "mass_weighted_distortion_angstrom_root_u": 3.1, "from the edges of amorphous ZrO₂, eV": {"over_valence": 1.68, "under_conduction": 3.38}, "from the edges of amorphous Al₂O₃, eV": {"over_valence": 1.56, "under_conduction": 3.88}, "at the fixed atoms of charge −1": {"vertical_level_eV": 3.72, "relaxation_energy_eV": 2.04}, "at the fixed atoms of charge −2": {"vertical_level_eV": 0.26, "relaxation_energy_eV": 1.42}, "eV in a cell of twice the area": 1.82}}], "U = E(q+1) + E(q−1) − 2E(q), in eV, by q": {"+1": {"HSE06": 0.84, "HISS": 1.02, "TASK": 0.48}, "0": {"HSE06": 1.2, "HISS": 1.2, "TASK": 1.69, "r²SCAN": 1.11}, "−1": {"HSE06": -0.57, "HISS": -0.76, "TASK": -0.19, "r²SCAN": -0.14}}, "charge_states": [{"charge": "+2", "formation_energy_eV": {"HSE06": -0.25, "HISS": -1.3}, "in_HSE06": {"net_spin_moment_mu_B": 0, "atoms": [{"atom": "O251", "bonds_angstrom": {"O119": 1.37, "Al152": 1.878, "Al153": 1.911}, "bond_angles_degrees": [100.9, 110.6, 136.5], "iao_charge": -0.37}, {"atom": "Zr3", "bonds_angstrom": {"O46": 2.075, "O219": 2.083, "O175": 2.104, "O184": 2.162, "O75": 2.222, "O86": 2.259, "O207": 2.308}, "iao_charge": 1.6, "iao_charge_in_the_clean_stack": 1.58}, {"atom": "O199", "bonds_angstrom": {"Zr35": 2.041, "Zr20": 2.188, "Zr25": 2.203}, "bond_angles_degrees": [100.8, 106.0, 147.0], "iao_charge": -0.8, "iao_charge_in_the_clean_stack": -0.86}, {"atom": "Zr7", "bonds_angstrom": {"O249": 2.03, "O84": 2.067, "O207": 2.068, "O102": 2.107, "O114": 2.281, "O193": 2.286, "O52": 2.483}, "iao_charge": 1.57, "iao_charge_in_the_clean_stack": 1.57}, {"atom": "O109", "bonds_angstrom": {"Al170": 1.976, "Zr30": 2.009, "Zr18": 2.145}, "bond_angles_degrees": [94.3, 97.4, 139.7], "iao_charge": -0.82, "iao_charge_in_the_clean_stack": -0.8}, {"atom": "Zr28", "bonds_angstrom": {"O222": 1.972, "O57": 2.0, "O89": 2.064, "O58": 2.07, "O79": 2.111, "O90": 2.478}, "iao_charge": 1.61, "iao_charge_in_the_clean_stack": 1.62}, {"atom": "O184", "bonds_angstrom": {"Zr37": 2.039, "Zr36": 2.11, "Zr3": 2.162}, "bond_angles_degrees": [93.4, 108.2, 136.1], "iao_charge": -0.76, "iao_charge_in_the_clean_stack": -0.79}, {"atom": "Zr36", "bonds_angstrom": {"O47": 2.046, "O89": 2.073, "O51": 2.075, "O184": 2.11, "O175": 2.121, "O75": 2.258}, "iao_charge": 1.62, "iao_charge_in_the_clean_stack": 1.62}], "new_bonds_angstrom": {"Zr9–O237": 2.35, "O60–Al151": 2.1, "O76–Al146": 2.26, "O109–Al170": 1.98, "O115–Al126": 1.99, "O119–O223": 1.47, "O119–O251": 1.37, "Al152–O251": 1.88, "Al153–O209": 1.83, "Al153–O251": 1.91}, "broken_bonds_angstrom": {"Zr3–O199": 2.88, "Zr7–O109": 3.06, "Zr28–O184": 2.94, "Zr36–O237": 2.89, "Zr38–O46": 3.03, "O86–Al161": 2.88, "O96–Al146": 3.13, "O119–Al152": 2.69, "O119–Al153": 2.55, "Al125–O209": 2.59, "Al138–O223": 3.12, "Al144–O202": 2.77}, "largest_move_of_a_host_atom_angstrom": {"within 5 Å": 0.94, "beyond": 0.56}, "included_correction_for_periodic_images_eV": 0.36, "near_atoms_angstrom": {"O119": [0.15, -0.36, 0.33], "O251": [1.43, -0.39, -0.17], "O223": [-0.23, -1.7, 0.79], "Al149": [-1.76, -1.37, -0.14], "O186": [-2.23, 0.25, 0.43], "Al152": [1.41, -0.18, -2.03], "O211": [1.56, 1.84, 1.01], "O100": [-0.21, 0.4, -2.7], "Al153": [2.41, 0.32, 1.31], "Al164": [-1.74, 0.89, 2.03], "O116": [0.73, -1.85, -2.26], "O96": [1.62, 1.66, -1.94], "Al146": [0.28, 2.98, 0.57], "O185": [-0.99, 2.38, 1.65], "O45": [1.76, -0.97, 2.34], "O188": [-1.78, -1.93, -1.78], "O182": [-0.75, 0.27, 3.32], "Zr25": [-3.67, -1.18, 6.9], "Al170": [-5.4, 2.87, 5.59], "O86": [-2.43, 0.03, 8.09], "Zr18": [4.18, 1.13, 7.62], "O193": [2.61, 2.17, 8.41], "O46": [-4.97, 0.27, 7.73], "O109": [5.06, 3.08, 7.48], "O219": [-3.15, 2.37, 8.83], "O47": [-2.57, 0.33, -9.59], "Zr37": [-0.69, 0.19, 9.91], "Zr30": [4.51, 5.01, 7.38], "O199": [-4.52, -2.09, 8.73], "O79": [0.3, -1.57, 10.01], "Zr35": [-3.63, -3.91, 8.91], "Zr3": [-4.04, 0.63, 9.55], "O222": [-1.99, -3.3, 9.71], "O90": [0.56, -1.87, -10.51], "O102": [3.31, 4.78, 9.07], "O184": [-2.49, -0.49, 10.56], "O207": [4.78, 1.39, 9.69], "O89": [-1.94, -1.82, -10.88], "Zr7": [3.69, 3.06, 10.22], "Zr20": [4.72, -2.36, 9.99], "O249": [2.35, 1.81, 11.09], "Zr28": [-0.85, -2.83, 11.25], "O51": [-4.38, -2.33, -10.55], "Zr36": [-3.54, -0.53, -11.17], "O57": [0.85, -3.88, 11.33], "O75": [-5.23, -0.67, 10.9], "O175": [-3.77, 1.38, 11.5], "O58": [-1.83, -4.35, -11.31], "O52": [4.75, 2.03, -11.34], "O84": [5.42, 4.05, 10.75], "O114": [2.89, 4.66, 11.64]}}}, {"charge": "+1", "formation_energy_eV": {"HSE06": -0.04, "HISS": -0.65, "r²SCAN": 0.79}, "in_HSE06": {"net_spin_moment_mu_B": 1, "atoms": [{"atom": "O251", "bonds_angstrom": {"O119": 1.298, "Al152": 1.916, "Al153": 1.972}, "bond_angles_degrees": [106.3, 107.6, 137.6], "iao_charge": -0.2}, {"atom": "O119", "bonds_angstrom": {"O251": 1.298, "Al149": 2.077}, "bond_angles_degrees": [134.3], "iao_charge": -0.16, "iao_charge_in_the_clean_stack": -0.91}, {"atom": "O86", "bonds_angstrom": {"Zr25": 2.121, "Zr38": 2.181, "Zr3": 2.308, "Zr37": 2.427}, "bond_angles_degrees": [89.2, 92.9, 93.4, 95.0, 111.3, 153.5], "iao_charge": -0.83, "iao_charge_in_the_clean_stack": -0.86}, {"atom": "Al161", "bonds_angstrom": {"O236": 1.79, "O101": 1.827, "O49": 1.83, "O173": 1.847, "O189": 1.899}, "iao_charge": 1.22, "iao_charge_in_the_clean_stack": 1.18}, {"atom": "O96", "bonds_angstrom": {"Al162": 1.733, "Al172": 1.86, "Al152": 1.868}, "bond_angles_degrees": [101.6, 105.7, 135.3], "iao_charge": -0.91, "iao_charge_in_the_clean_stack": -0.87}, {"atom": "Al146", "bonds_angstrom": {"O218": 1.75, "O211": 1.762, "O185": 1.773, "O115": 1.787}, "bond_angles_degrees": [83.7, 99.7, 100.0, 114.2, 129.9, 132.5], "iao_charge": 1.35, "iao_charge_in_the_clean_stack": 1.33}, {"atom": "Al152", "bonds_angstrom": {"O116": 1.808, "O100": 1.837, "O191": 1.837, "O96": 1.868, "O251": 1.916}, "iao_charge": 1.31, "iao_charge_in_the_clean_stack": 1.29}, {"atom": "Al153", "bonds_angstrom": {"O211": 1.742, "O45": 1.761, "O195": 1.845, "O209": 1.861, "O251": 1.972}, "iao_charge": 1.31, "iao_charge_in_the_clean_stack": 1.32}], "new_bonds_angstrom": {"O60–Al151": 2.15, "O115–Al126": 1.93, "O119–Al149": 2.08, "O119–O251": 1.3, "Al152–O251": 1.92, "Al153–O209": 1.86, "Al153–O251": 1.97}, "broken_bonds_angstrom": {"O86–Al161": 2.76, "O96–Al146": 3.04, "O119–Al152": 2.62, "O119–Al153": 2.65, "Al125–O209": 2.51, "Al144–O202": 2.64}, "largest_move_of_a_host_atom_angstrom": {"within 5 Å": 0.67, "beyond": 0.45}, "hirshfeld_spins": {"O119": 0.51, "O251": 0.37}, "hyperfine_couplings_MHz": [{"atom": "O119", "isotope": "O-17", "isotropic": -50.8, "principal_values": [-246.4, 45.4, 48.6]}, {"atom": "O251", "isotope": "O-17", "isotropic": -42.1, "principal_values": [-188.9, 30.0, 32.6]}, {"atom": "O223", "isotope": "O-17", "isotropic": -9.9, "principal_values": [-22.4, -3.6, -3.6]}, {"atom": "Al149", "isotope": "Al-27", "isotropic": -8.8, "principal_values": [-10.8, -10.6, -5.0]}], "localised_orbitals": [{"eV": 2.18, "spin": "down", "filling": 0.0, "share_on_the_near_atoms": 0.96, "largest_shares": {"O119": 0.5, "O251": 0.36}}], "included_correction_for_periodic_images_eV": 0.12, "near_atoms_angstrom": {"O119": [0.07, -0.21, 0.11], "O251": [1.32, -0.33, -0.21], "Al149": [-1.58, -1.47, 0.0], "O186": [-2.21, 0.19, 0.45], "Al152": [1.45, -0.19, -2.12], "O211": [1.55, 1.78, 1.07], "O223": [-0.53, -2.47, 1.04], "Al153": [2.36, 0.26, 1.36], "Al164": [-1.71, 0.92, 1.99], "O100": [-0.13, 0.41, -2.84], "Al146": [0.33, 2.92, 0.53], "O96": [1.64, 1.65, -1.9], "O116": [0.75, -1.85, -2.26], "O45": [1.66, -1.04, 2.33], "O185": [-1.02, 2.43, 1.58], "O188": [-1.74, -1.91, -1.73], "O218": [-0.52, 3.12, -0.98], "O182": [-0.73, 0.27, 3.29], "Al172": [0.0, 2.27, -2.53], "O191": [3.26, -0.51, -2.17], "O195": [3.85, -0.65, 0.75], "O209": [3.47, 1.29, 2.44], "Al162": [3.3, 2.0, -2.24], "O115": [1.61, 4.13, 0.82], "O173": [0.7, -0.72, 4.92], "O101": [-1.64, -1.25, 5.85], "O189": [-0.55, 1.24, 6.12], "Al161": [-0.11, -0.55, 6.57], "O49": [0.24, -2.27, 7.1], "Zr38": [-2.61, 1.83, 7.0], "Zr25": [-3.67, -1.16, 6.86], "O236": [0.64, 0.09, 8.06], "O86": [-2.36, -0.04, 8.1], "Zr37": [-0.73, 0.2, 9.88], "Zr3": [-4.03, 0.47, 9.61]}}, "change of HSE06's formation energy in a cell of twice the area, eV": 0.03}, {"charge": "0", "formation_energy_eV": {"HSE06": 1.01, "HISS": 1.02, "r²SCAN": 0.92}, "in_HSE06": {"net_spin_moment_mu_B": 0, "atoms": [{"atom": "O251", "bonds_angstrom": {"O119": 1.454, "Al149": 2.023}, "bond_angles_degrees": [117.6], "iao_charge": -0.45}, {"atom": "Al126", "bonds_angstrom": {"O231": 1.72, "O211": 1.739, "O239": 1.783, "O115": 1.818}, "bond_angles_degrees": [86.2, 103.5, 108.0, 111.3, 120.4, 122.8], "iao_charge": 1.36, "iao_charge_in_the_clean_stack": 1.36}, {"atom": "O209", "bonds_angstrom": {"Al122": 1.782, "Al125": 1.862, "Al153": 1.891}, "bond_angles_degrees": [86.9, 95.8, 124.2], "iao_charge": -0.9, "iao_charge_in_the_clean_stack": -0.91}], "new_bonds_angstrom": {"O115–Al126": 1.82, "O119–O251": 1.45, "Al128–O195": 2.08, "Al149–O251": 2.02, "Al153–O209": 1.89}, "broken_bonds_angstrom": {"Al126–O209": 2.7}, "largest_move_of_a_host_atom_angstrom": {"within 5 Å": 0.83, "beyond": 0.25}, "localised_orbitals": [{"eV": -0.21, "spin": "both", "filling": 1.0, "share_on_the_near_atoms": 0.58, "largest_shares": {"O251": 0.24, "O119": 0.23}}], "included_correction_for_periodic_images_eV": 0.0, "near_atoms_angstrom": {"O251": [0.0, 0.0, 0.0], "O119": [1.37, -0.48, -0.02], "Al149": [-1.47, -1.39, 0.02], "Al152": [1.34, -0.16, -1.8], "O186": [-2.24, 0.22, 0.43], "Al164": [-1.56, 0.93, 1.9], "Al146": [0.55, 2.56, 0.22], "O223": [-0.5, -2.47, 1.08], "O211": [1.8, 1.74, 1.23], "Al153": [2.43, 0.12, 1.39], "O96": [1.53, 1.78, -1.54], "O185": [-0.8, 2.4, 1.43], "O100": [-0.02, 0.47, -2.88], "O116": [0.73, -1.82, -2.2], "O188": [-1.73, -1.86, -1.72], "O45": [1.72, -1.1, 2.47], "O182": [-0.65, 0.22, 3.22], "O115": [1.6, 4.09, 0.63], "Al126": [2.78, 3.12, 1.62], "O209": [3.74, 0.78, 2.58], "Al125": [4.41, -0.95, 2.64], "O231": [4.28, 3.38, 0.81], "Al122": [3.5, 0.94, 4.34], "O239": [2.93, 3.77, 3.27]}}, "change of HSE06's formation energy in a cell of twice the area, eV": 0.04, "higher_forms_without_the_electronic_search": {"r²SCAN": [{"eV_higher": 0.04, "net_spin_moment_mu_B": 0, "new_bonds_angstrom": {"O115–Al126": 2.0, "O119–O251": 1.48, "Al149–O251": 1.95, "Al153–O209": 2.0}, "broken_bonds_angstrom": {"O86–Al161": 2.63}}, {"eV_higher": 0.52, "net_spin_moment_mu_B": 0, "new_bonds_angstrom": {"O115–Al126": 2.13, "O116–O119": 1.53, "O116–Al159": 2.16, "O119–Al140": 1.78, "Al149–O251": 2.24, "Al152–O251": 1.78, "Al153–O251": 1.76}, "broken_bonds_angstrom": {"O116–Al123": 2.71, "O116–Al152": 3.35, "O119–Al153": 3.68}}, {"eV_higher": 0.64, "net_spin_moment_mu_B": 0, "new_bonds_angstrom": {"O115–Al168": 2.08, "O119–Al149": 2.01, "O119–O251": 1.46, "Al146–O251": 2.13, "Al153–O251": 1.84, "Al164–O251": 2.25}, "broken_bonds_angstrom": {"O119–Al153": 2.65}}, {"eV_higher": 0.72, "net_spin_moment_mu_B": 0, "new_bonds_angstrom": {"O119–Al149": 1.97, "O119–O251": 1.49, "Al146–O251": 2.19, "Al152–O251": 1.86, "Al153–O251": 1.99}, "broken_bonds_angstrom": {"O96–Al146": 2.65, "O119–Al152": 2.86}}, {"eV_higher": 0.86, "net_spin_moment_mu_B": 0, "new_bonds_angstrom": {"O63–Al165": 2.19, "O71–Al121": 2.28, "O115–Al126": 1.82, "O119–O251": 1.44, "Al128–O195": 2.11, "Al149–O251": 1.87, "Al153–O209": 1.89, "Al160–O251": 1.94}, "broken_bonds_angstrom": {"Al126–O209": 2.77}}, {"eV_higher": 1.04, "net_spin_moment_mu_B": 0, "new_bonds_angstrom": {"O115–Al126": 2.29, "Al157–O251": 1.77, "O186–O251": 1.5}}]}}, {"charge": "−1", "formation_energy_eV": {"HSE06": 3.26, "HISS": 3.89, "r²SCAN": 2.17}, "in_HSE06": {"net_spin_moment_mu_B": 1, "atoms": [{"atom": "O251", "bonds_angstrom": {"Al169": 1.811, "Al166": 1.892, "Al164": 2.199}, "bond_angles_degrees": [88.4, 114.8, 142.2], "iao_charge": -0.66}, {"atom": "O69", "bonds_angstrom": {"Al130": 1.818, "Al157": 1.889, "Al166": 1.928}, "bond_angles_degrees": [93.4, 117.3, 121.8], "iao_charge": -0.69, "iao_charge_in_the_clean_stack": -0.9}, {"atom": "Zr3", "bonds_angstrom": {"O46": 2.062, "O219": 2.094, "O175": 2.094, "O184": 2.196, "O86": 2.207, "O75": 2.231, "O207": 2.326}, "iao_charge": 1.58, "iao_charge_in_the_clean_stack": 1.58}, {"atom": "O199", "bonds_angstrom": {"Zr35": 2.045, "Zr25": 2.187, "Zr20": 2.228}, "bond_angles_degrees": [101.0, 105.2, 145.1], "iao_charge": -0.81, "iao_charge_in_the_clean_stack": -0.86}, {"atom": "Zr4", "bonds_angstrom": {"O41": 2.043, "O77": 2.052, "O54": 2.092, "O250": 2.104, "O53": 2.211, "O246": 2.22}, "iao_charge": 1.6, "iao_charge_in_the_clean_stack": 1.61}, {"atom": "O114", "bonds_angstrom": {"Zr21": 2.115, "Zr1": 2.12, "Zr7": 2.351}, "bond_angles_degrees": [94.6, 95.5, 110.6], "iao_charge": -0.85, "iao_charge_in_the_clean_stack": -0.87}, {"atom": "Zr36", "bonds_angstrom": {"O47": 2.046, "O51": 2.067, "O89": 2.07, "O184": 2.088, "O175": 2.124, "O75": 2.259}, "iao_charge": 1.6, "iao_charge_in_the_clean_stack": 1.62}, {"atom": "O237", "bonds_angstrom": {"Zr29": 2.103, "Zr14": 2.232, "Zr9": 2.27}, "bond_angles_degrees": [100.0, 104.0, 138.4], "iao_charge": -0.87, "iao_charge_in_the_clean_stack": -0.89}], "new_bonds_angstrom": {"Zr9–O237": 2.27, "O115–Al168": 2.08, "Al149–O205": 1.96, "Al150–O223": 1.89, "Al164–O251": 2.2, "Al166–O251": 1.89, "Al169–O251": 1.81}, "broken_bonds_angstrom": {"Zr3–O199": 2.85, "Zr4–O114": 2.88, "Zr36–O237": 3.15, "Zr38–O46": 2.97, "O86–Al161": 2.96, "O101–Al150": 2.74, "Al138–O223": 2.56, "Al169–O205": 3.86}, "largest_move_of_a_host_atom_angstrom": {"within 5 Å": 1.11, "beyond": 1.04}, "hirshfeld_spins": {"O251": 0.47, "O69": 0.41}, "hyperfine_couplings_MHz": [{"atom": "O251", "isotope": "O-17", "isotropic": -82.5, "principal_values": [-257.2, 4.3, 5.4]}, {"atom": "O69", "isotope": "O-17", "isotropic": -42.4, "principal_values": [-194.2, 33.0, 33.8]}, {"atom": "O185", "isotope": "O-17", "isotropic": -9.8, "principal_values": [-32.8, 1.5, 1.8]}, {"atom": "Al130", "isotope": "Al-27", "isotropic": -12.5, "principal_values": [-13.6, -12.9, -11.0]}], "localised_orbitals": [{"eV": 2.93, "spin": "down", "filling": 0.0, "share_on_the_near_atoms": 0.96, "largest_shares": {"O251": 0.44, "O69": 0.39}}], "included_correction_for_periodic_images_eV": 0.0, "near_atoms_angstrom": {"O119": [0.84, -0.31, -0.12], "O186": [-2.02, 0.09, 0.36], "Al152": [1.25, -0.19, -1.82], "Al149": [-1.52, -1.71, 0.1], "Al153": [2.11, -0.03, 0.99], "Al164": [-1.57, 1.08, 1.74], "Al146": [0.75, 2.5, 0.03], "O223": [-0.51, -2.13, 1.7], "O96": [1.53, 1.75, -1.6], "O211": [2.0, 1.73, 1.13], "O185": [-0.48, 2.44, 1.44], "O100": [-0.05, 0.44, -2.96], "O116": [0.62, -1.83, -2.3], "O188": [-1.9, -1.66, -1.74], "O182": [-0.62, 0.29, 3.03], "O45": [1.84, -1.06, 2.37], "Al157": [-3.59, 0.64, -0.3], "O251": [-2.84, 2.59, 0.77], "Al169": [-1.97, 3.66, -0.41], "O69": [-4.66, 1.66, 0.88], "Al166": [-3.89, 2.65, 2.34], "Al130": [-5.42, 2.62, -0.47], "Zr25": [-3.62, -1.21, 6.85], "O86": [-2.42, 0.04, 8.12], "Zr29": [-5.27, -0.2, -7.0], "O53": [0.3, 4.26, -8.0], "O46": [-4.93, 0.28, 7.71], "O54": [2.16, 2.57, -8.95], "O41": [2.47, -5.35, -7.57], "O219": [-3.14, 2.34, 8.79], "O47": [-2.6, 0.34, -9.6], "O199": [-4.46, -2.09, 8.67], "Zr35": [-3.65, -3.97, 8.78], "Zr3": [-4.02, 0.6, 9.53], "Zr9": [4.19, 1.84, -9.32], "O237": [5.24, -0.15, -9.05], "Zr4": [2.06, 4.63, -9.29], "O77": [1.33, -4.5, -9.71], "Zr14": [4.82, -2.32, -9.39], "O184": [-2.47, -0.58, 10.54], "O207": [4.78, 1.33, 9.71], "O250": [4.09, 4.1, -9.3], "Zr7": [3.71, 3.14, 9.98], "O89": [-1.93, -1.83, -10.87], "Zr20": [4.7, -2.35, 9.89], "O246": [0.53, 3.72, -10.61], "O51": [-4.4, -2.26, -10.49], "Zr1": [1.53, -5.38, 10.17], "Zr36": [-3.51, -0.54, -11.21], "O75": [-5.22, -0.71, 10.88], "O175": [-3.7, 1.37, 11.45], "O114": [2.88, 4.71, 11.52], "Zr21": [4.69, -5.18, 11.62]}}, "change of HSE06's formation energy in a cell of twice the area, eV": -0.04, "higher_forms_without_the_electronic_search": {"r²SCAN": [{"eV_higher": 0.61, "net_spin_moment_mu_B": 1, "new_bonds_angstrom": {"Zr2–O100": 2.63, "Zr9–O237": 2.33, "O115–Al126": 2.13, "Al157–O251": 1.88, "Al172–O251": 2.03}, "broken_bonds_angstrom": {"Zr36–O237": 2.99, "O86–Al161": 2.67}}, {"eV_higher": 0.98, "net_spin_moment_mu_B": 1, "new_bonds_angstrom": {"Al149–O251": 2.0, "Al157–O251": 1.83}, "broken_bonds_angstrom": {"O86–Al161": 2.6}}]}}, {"charge": "−2", "formation_energy_eV": {"HSE06": 4.94, "HISS": 5.99, "r²SCAN": 3.28}, "in_HSE06": {"net_spin_moment_mu_B": 0, "atoms": [{"atom": "O251", "bonds_angstrom": {"Al169": 1.757, "Al166": 1.906, "Al164": 1.967, "Al157": 2.092}, "bond_angles_degrees": [86.0, 92.5, 96.3, 115.9, 118.6, 135.2], "iao_charge": -0.9}, {"atom": "Zr3", "bonds_angstrom": {"O46": 2.062, "O219": 2.09, "O175": 2.096, "O86": 2.193, "O184": 2.206, "O75": 2.233, "O207": 2.329}, "iao_charge": 1.57, "iao_charge_in_the_clean_stack": 1.58}, {"atom": "O199", "bonds_angstrom": {"Zr35": 2.043, "Zr25": 2.186, "Zr20": 2.214}, "bond_angles_degrees": [101.5, 105.3, 144.0], "iao_charge": -0.81, "iao_charge_in_the_clean_stack": -0.86}, {"atom": "Zr4", "bonds_angstrom": {"O41": 2.039, "O77": 2.052, "O54": 2.092, "O250": 2.106, "O53": 2.199, "O246": 2.225}, "iao_charge": 1.6, "iao_charge_in_the_clean_stack": 1.61}, {"atom": "O114", "bonds_angstrom": {"Zr21": 2.113, "Zr1": 2.119, "Zr7": 2.347}, "bond_angles_degrees": [94.8, 95.5, 110.9], "iao_charge": -0.85, "iao_charge_in_the_clean_stack": -0.87}, {"atom": "Zr36", "bonds_angstrom": {"O47": 2.046, "O51": 2.065, "O89": 2.072, "O184": 2.086, "O175": 2.123, "O75": 2.268}, "iao_charge": 1.6, "iao_charge_in_the_clean_stack": 1.62}, {"atom": "O237", "bonds_angstrom": {"Zr29": 2.105, "Zr14": 2.229, "Zr9": 2.268}, "bond_angles_degrees": [100.0, 104.2, 138.3], "iao_charge": -0.87, "iao_charge_in_the_clean_stack": -0.89}, {"atom": "Zr38", "bonds_angstrom": {"O202": 1.974, "O214": 2.062, "O219": 2.119, "O86": 2.15, "O189": 2.247, "O120": 2.249}, "iao_charge": 1.64, "iao_charge_in_the_clean_stack": 1.65}], "new_bonds_angstrom": {"Zr9–O237": 2.27, "O115–Al168": 2.02, "Al149–O205": 1.99, "Al150–O223": 1.87, "Al157–O251": 2.09, "Al164–O251": 1.97, "Al166–O251": 1.91, "Al169–O251": 1.76}, "broken_bonds_angstrom": {"Zr3–O199": 2.86, "Zr4–O114": 2.9, "Zr36–O237": 3.15, "Zr38–O46": 2.99, "O86–Al161": 2.97, "O101–Al150": 2.78, "Al138–O223": 2.58, "Al169–O205": 3.92}, "largest_move_of_a_host_atom_angstrom": {"within 5 Å": 1.17, "beyond": 1.04}, "localised_orbitals": [{"eV": 0.89, "spin": "both", "filling": 1.0, "share_on_the_near_atoms": 0.87, "largest_shares": {"O251": 0.28, "O185": 0.27, "O69": 0.23, "O174": 0.05}}], "included_correction_for_periodic_images_eV": 0.2, "near_atoms_angstrom": {"O119": [0.86, -0.33, -0.14], "O186": [-2.0, 0.06, 0.36], "Al152": [1.28, -0.18, -1.83], "Al149": [-1.52, -1.7, 0.1], "Al153": [2.12, -0.05, 0.99], "Al164": [-1.56, 1.16, 1.68], "Al146": [0.81, 2.52, 0.04], "O223": [-0.5, -2.14, 1.7], "O96": [1.54, 1.76, -1.63], "O185": [-0.32, 2.46, 1.49], "O211": [2.08, 1.7, 1.07], "O100": [-0.03, 0.44, -2.98], "O116": [0.65, -1.82, -2.32], "O188": [-1.88, -1.68, -1.75], "O182": [-0.64, 0.31, 3.0], "O45": [1.84, -1.07, 2.38], "Al157": [-3.61, 0.78, -0.15], "O251": [-2.71, 2.45, 0.74], "Al169": [-1.96, 3.6, -0.36], "Al166": [-3.91, 2.58, 2.21], "O189": [-0.52, 1.16, 6.01], "O120": [-3.59, 0.38, 5.44], "Zr38": [-2.51, 1.77, 6.85], "O202": [-3.65, 3.17, 6.03], "Zr25": [-3.64, -1.22, 6.84], "O214": [-1.32, 3.44, 7.03], "O86": [-2.43, 0.04, 8.12], "Zr29": [-5.26, -0.2, -7.0], "O53": [0.31, 4.26, -7.99], "O46": [-4.95, 0.27, 7.71], "O54": [2.16, 2.57, -8.95], "O41": [2.47, -5.34, -7.56], "O219": [-3.14, 2.34, 8.79], "O47": [-2.6, 0.34, -9.6], "O199": [-4.46, -2.1, 8.66], "Zr35": [-3.66, -3.98, 8.76], "Zr3": [-4.02, 0.6, 9.52], "Zr9": [4.19, 1.84, -9.31], "O237": [5.24, -0.15, -9.04], "Zr4": [2.05, 4.63, -9.28], "O77": [1.34, -4.5, -9.71], "Zr14": [4.82, -2.31, -9.4], "O184": [-2.46, -0.59, 10.54], "O207": [4.78, 1.33, 9.72], "O250": [4.09, 4.1, -9.3], "Zr7": [3.7, 3.15, 9.97], "Zr20": [4.69, -2.35, 9.86], "O89": [-1.92, -1.83, -10.87], "O246": [0.53, 3.72, -10.61], "O51": [-4.39, -2.26, -10.49], "Zr1": [1.52, -5.37, 10.16], "Zr36": [-3.5, -0.54, -11.22], "O75": [-5.22, -0.72, 10.87], "O175": [-3.7, 1.37, 11.44], "O114": [2.88, 4.72, 11.5], "Zr21": [4.69, -5.18, 11.61]}}, "change of HSE06's formation energy in a cell of twice the area, eV": 0.1, "higher_forms_without_the_electronic_search": {"HSE06": [{"eV_higher": 0.21, "net_spin_moment_mu_B": 0, "new_bonds_angstrom": {"Zr34–O68": 2.82, "O115–Al126": 1.96, "O115–Al139": 2.15, "Al146–O251": 1.85, "Al165–O218": 1.77, "Al168–O218": 1.8, "Al169–O251": 1.8, "Al172–O251": 1.79}, "broken_bonds_angstrom": {"O96–Al146": 2.66, "Al130–O243": 2.83, "Al169–O218": 3.18, "Al172–O218": 3.15}}], "r²SCAN": [{"eV_higher": 0.14, "net_spin_moment_mu_B": 0, "new_bonds_angstrom": {"Zr34–O68": 2.74, "O115–Al126": 1.96, "O115–Al139": 2.12, "Al146–O251": 1.85, "Al165–O218": 1.77, "Al168–O218": 1.81, "Al169–O251": 1.8, "Al172–O251": 1.79}, "broken_bonds_angstrom": {"O96–Al146": 2.61, "Al130–O243": 2.84, "Al169–O218": 3.17, "Al172–O218": 3.16}}, {"eV_higher": 0.82, "net_spin_moment_mu_B": 0, "new_bonds_angstrom": {"Zr2–O100": 2.27, "O115–Al126": 2.19, "Al123–O251": 1.89, "Al157–O251": 1.91, "Al172–O251": 1.89}, "broken_bonds_angstrom": {"O116–Al123": 2.6}}]}}], "to_add_to_HSE06's_formation_energies_eV": {"with O from amorphous Al₂O₃ that is in equilibrium with the element Al": 5.0}, "agreement_of_the_functionals": {"formation_energies_of_one_sign": "4 of 5"}, "run_times": ["r²SCAN relaxation in our DFT code, 28 runs (250 to 251 atoms): 46 to 1,466 s each on 16 vCPUs (AMD EPYC, AMD EPYC 9755, Intel Xeon, Intel Xeon Platinum 8488C).", "search of the defect's forms with the learned potential PET-MAD, 2 runs (251 atoms): 460 to 626 s each on 16 vCPUs (AMD EPYC).", "r²SCAN single point with a search for lower states in our DFT code, 5 runs (250 to 251 atoms): 138 to 593 s each on 16 vCPUs (AMD EPYC, Intel Xeon, Intel Xeon 6975P-C).", "r²SCAN rough single points on the proposed forms in our DFT code, 5 runs (251 atoms): 76 to 210 s each on 16 vCPUs (AMD EPYC, AMD EPYC 9755, Intel Xeon).", "relaxations with a learned potential, and not DFT, 8 runs (251 atoms): 5 to 14 s each on one shared H100.", "r²SCAN relaxation in our DFT code, 3 runs (250 to 251 atoms): 15 to 16 s each on one H100.", "HSE06 relaxation in our DFT code (250 atoms): 357 s on 16 vCPUs (AMD EPYC).", "HSE06 single point with a search for lower states in our DFT code (250 atoms): 613 s on 32 vCPUs (AMD EPYC).", "HSE06 relaxation in our DFT code, 15 runs (251 to 501 atoms): 22 to 116 s each on one H100.", "HSE06 single point with a search for lower states in our DFT code, 9 runs (251 atoms): 37 to 81 s each on one H100.", "HISS single point with a search for lower states in our DFT code, 5 runs (251 atoms): 50 to 69 s each on one H100.", "HISS single point with a search for lower states in our DFT code (250 atoms): 638 s on 32 vCPUs (AMD EPYC).", "TASK single point with a search for lower states in our DFT code, 5 runs (251 atoms): 13 to 15 s each on one H100.", "TASK single point with a search for lower states in our DFT code (250 atoms): 159 s on 16 vCPUs (AMD EPYC)."]}